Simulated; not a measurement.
{"formula": "BaMnCl4", "space_group": "I4_1/amd", "property": "altermagnetism and spin splitting", "method": {"name": "r²SCAN+U+rVV10 (U = 1.7 eV on Mn)", "program": "dft", "known_error": "Its classing of a given order agreed with a second analysis for all 137 antiferromagnets in our tests, so it is as sure as the calculated order and structure."}, "notes": ["The remaining notes are on the crystal's structure and ground state.", "In our tests on five chlorides and bromides, the gap in r²SCAN with a U was up to 1.5 eV too narrow.", "r²SCAN+U+rVV10 can choose the wrong magnetic order, or give one to a crystal that really has none."], "values": {"is_altermagnet": false, "largest_spin_moment_within_a_sphere_μB": 4.33}, "structure": {"origin_choice": 2, "cell": {"a": 9.647, "c": 8.461}, "sites": [["Ba", "4a", 0, 0.75, 0.125], ["Mn", "4b", 0, 0.25, 0.375], ["Cl", "16h", 0, 0.0657, 0.1914]], "relaxed_in": "r²SCAN+U+rVV10 (U = 1.7 eV on Mn)", "starting_structure": "a calculated one from the Alexandria database"}, "ground_state": {"method": "r²SCAN+U+rVV10", "program": "dft", "energy_above_hull_meV_per_atom": 79, "magnetic_order": "antiferromagnetic"}, "notes_on_the_results": {"notes": ["In the calculated order, spins are opposed in all of the Mn–Mn pairs at 5.27 Å. The real crystal's pattern can be another.", "It isn't an altermagnet, since an inversion takes one spin's atoms to the other's, which makes the two spins' bands the same at every k-point. None of the orders that were searched is one."]}}